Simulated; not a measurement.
{"formula": "Mn2OF3", "space_group": "C2/m", "property": "relaxed structure and formation energy", "method": {"name": "r²SCAN+U (U = 1.7 eV on Mn)", "program": "dft", "known_error": "On oxides and halides with a U in our tests, it missed measured formation enthalpies by 0.03 eV per atom and volumes by 1% on average. Its competing phases and elements may have used any of our builds. Put on one zero, their energies agreed within 0.13 meV per atom in nine of ten, but about one magnetic run in fifty ended in another state."}, "notes": ["A learned potential took the relaxation's first steps, and DFT finished it. No distortion of lower symmetry was looked for, except any that an order of spins or orbitals brings, so the crystal may be unstable against one.", "The hull is built from a list of measured and predicted phases of these elements, in the same method. Most of those were relaxed by a learned potential and then loosely by DFT, which in a few left the potential's cell as it was.", "The energies of the metals with a U, and of O₂, F₂ and Cl₂, each have a shift that is fitted to measured formation enthalpies.", "In our tests on fluorides of Cr and Co, the method favoured the metal's higher valence by about 0.2 eV per metal atom, which bears on the energy above the hull.", "The states at the Fermi level are averaged over about 0.1 eV.", "A label such as Mn1 counts that element's sites, in the structure's order.", "The formation energy is relative to Mn's fitted energy, O₂'s fitted energy and F₂'s fitted energy.", "r²SCAN+U can choose the wrong magnetic order, or give one to a crystal that really has none."], "caution": "Some of these results are doubtful; see the notes after them.", "values": {"formation_energy_eV_per_atom": -2.627, "energy_above_hull_meV_per_atom": 47, "band_gap_eV": 0.0, "states_at_fermi_level_per_eV_per_atom": 0.13, "unenhanced_sommerfeld_coefficient_mJ_per_K2_per_mol_of_atoms": 0.3, "density_g_per_cm3": 4.19, "volume_Å3_per_atom": 12.07, "magnetic_order": "ferrimagnetic", "kind_of_order_is_decided_in_this_method": false, "net_moment_μB_per_formula_unit": 7.0, "dimensions_of_bonding": 3, "is_polar": false, "nearest_neighbours_Å": {"Mn–O": 1.86, "Mn–F": 2.0}, "neighbours": {"Mn1": "4 F (2 at 2.07 and 2 at 2.20 Å) and 2 O at 2.12 Å [MnF₄O₂ octahedron, angles 80 to 100°]", "Mn2": "2 O at 1.90 Å and 4 F (2 at 2.04 and 2 at 2.05 Å) [MnO₂F₄ octahedron, angles 81 to 99°]", "Mn3 and Mn4": "1 O at 1.98 Å and 5 F at 2.06 to 2.15 Å [MnOF₅ octahedron, angles 72 to 106°]", "Mn5": "2 O at 1.86 Å and 4 F (2 at 2.00, 1 at 2.14 and 1 at 2.15 Å) [MnO₂F₄ octahedron, uneven bonds, angles 79 to 98°]", "O1": "3 Mn (2 at 1.86 and 1 at 2.12 Å, the nearest two 95° apart)", "O2": "3 Mn (1 at 1.90 and 2 at 1.98 Å)", "F1, F3, F4 and F5": "3 Mn at 2.00 to 2.15 Å", "F2": "3 Mn (2 at 2.11 and 1 at 2.20 Å)"}, "shortest_distances_of_other_pairs_Å": {"Mn–Mn": 2.74}, "lowest_mixture_of_other_formulas": [{"formula": "MnF2", "space_group": "P4_2/mnm", "share_of_atoms": 0.75, "formation_energy_eV_per_atom": -2.953, "structure_is_from": "the Materials Project"}, {"formula": "MnO2", "space_group": "P4_2/mnm", "share_of_atoms": 0.25, "formation_energy_eV_per_atom": -1.836, "structure_is_from": "the Materials Project"}], "energy_above_that_mixture_meV_per_atom": 47}, "structure": {"cell": {"a": 9.223, "b": 6.745, "c": 9.344, "beta": 94.65}, "sites": [["Mn", "2a", 0, 0, 0], ["Mn", "2d", 0, 0.5, 0.5], ["Mn", "4i", 0.1469, 0, 0.617], ["Mn", "4i", 0.2443, 0, 0.2645], ["Mn", "4i", 0.3884, 0, 0.8938], ["O", "4g", 0, 0.3139, 0], ["O", "4i", 0.2939, 0, 0.4742], ["F", "4h", 0, 0.1956, 0.5], ["F", "4i", 0.0147, 0, 0.2362], ["F", "4i", 0.2236, 0, 0.0438], ["F", "4i", 0.474, 0, 0.2806], ["F", "8j", 0.2323, 0.3122, 0.2308]], "relaxed_in": "r²SCAN+U (U = 1.7 eV on Mn)", "before_relaxation": {"source": "a calculated one from the Materials Project", "space_group": "C2/m", "cell": {"a": 9.39, "b": 6.837, "c": 9.48, "beta": 94.54}, "sites": [["Mn", "2a", 0, 0, 0], ["Mn", "2d", 0, 0.5, 0.5], ["Mn", "4i", 0.1462, 0, 0.6152], ["Mn", "4i", 0.2455, 0, 0.2629], ["Mn", "4i", 0.3859, 0, 0.8918], ["O", "4g", 0, 0.3119, 0], ["O", "4i", 0.2943, 0, 0.4724], ["F", "4h", 0, 0.1938, 0.5], ["F", "4i", 0.0169, 0, 0.2344], ["F", "4i", 0.2217, 0, 0.0419], ["F", "4i", 0.4767, 0, 0.2814], ["F", "8j", 0.2358, 0.3113, 0.2326]]}}, "notes_on_the_results": {"notes": ["Through their 2 O and 4 F, Mn1, Mn2 and Mn5 each share edges with 2 Mn, and corners with 8 Mn (Mn–O/F–Mn 127 to 137°). Through their 1 O and 5 F, Mn3 and Mn4 each share edges with 2 Mn, and corners with 8 Mn (Mn–O/F–Mn 118 to 137°).", "Another structure of this formula, one from the Materials Project in space group Imma, lies 16 meV per atom below the crystal. That structure has a formation energy of −2.643 eV per atom and 11.9 Å³ per atom, and is listed with 12 atoms in its primitive cell. On its own mesh of k-points, that structure's gap is 0.3 eV in r²SCAN+U (a full calculation may find another magnetic order, and a gap that differs by about 1 eV).", "The magnetic order is undecided, since the lowest states are too close to rank with confidence.", "In its magnetic order, a distortion shifts atoms by up to 0.02 Å, which is averaged out in the structure that is given.", "Occupations of the d shells' natural orbitals, out of 1 for each spin, with U = 1.7 eV on Mn: Mn1, majority 1.00 × 2, 0.99 × 2, 0.94 and minority 0.09, 0.07, 0.03 × 2, 0.02; Mn2, majority 1.00, 0.99 × 2, 0.97, 0.53 and minority 0.20, 0.10, 0.08, 0.06, 0.04; Mn3, majority 1.00 × 2, 0.99 × 2, 0.88 and minority 0.10, 0.06, 0.04, 0.03, 0.02; Mn4, majority 1.00 × 2, 0.99 × 2, 0.84 and minority 0.11, 0.07, 0.04, 0.03, 0.02. Other sites are left out.", "The electrons with a U may settle in several states, and this is the lowest that a search found in this cell.", "Any gap is under 0.05 eV. Its Fermi level lies about 0.2 eV below a gap of about 0.6 eV, with 1 hole between them for every 24 atoms.", "The crystal comes out as a metal with its U, which suits insulators: a U favours moments, and an order of charges or orbitals that would open a gap can be missed."]}, "run_times": {"relaxation_and_ground_state": ["The learned potential PET-OMat, first guess at the structure, which DFT may not use (24 atoms): 10 s on 4 vCPUs (AMD EPYC).", "r²SCAN+U single point, 4 runs (24 atoms, spin-polarised): from 37 s to 46 s (both of those: 18 k-points, light settings) on 4 vCPUs (Intel Xeon), summing to 2.9 min.", "r²SCAN+U single point, 79 runs (spin-polarised): from 12 s (24 atoms, 96 k-points, light settings) to 4.0 min (48 atoms, 192 k-points) on 16 vCPUs, summing to 52 min.", "r²SCAN+U search for the lowest filling of the orbitals, 2 runs (24 atoms, 16 k-points, spin-polarised, light settings): 52 to 67 s each on 4 vCPUs (Intel Xeon).", "r²SCAN+U relaxation, 10 runs (spin-polarised): from 57 s (24 atoms, 128 k-points, 5 steps) to 4.5 min (24 atoms, 128 k-points, 13 steps) on 16 vCPUs, summing to 21 min.", "r²SCAN+U single point with band energies, 2 runs (24 atoms, 384 k-points, spin-polarised): 2.7 min (bands at 66 k-points) and 3.1 min (bands at 216 k-points) on 16 vCPUs (Intel Xeon).", "Together these used 21 vCPU-hours."]}}